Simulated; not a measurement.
{"formula": "LiPdH", "space_group": "P4/mmm", "property": "electric field gradients and quadrupole couplings", "method": {"name": "r²SCAN", "program": "our DFT code", "known_error": "In our tests on 74 crystals, 83 quadrupole couplings of various elements lay typically 10% from the measured ones, and within 25% four times in five, though small ones can be far off."}, "notes": ["The gradients are for atoms at rest. Vzz is the tensor's principal value of largest size. A coupling is the size of eQVzz/h, for the isotope's tabulated quadrupole moment Q (Stone, IAEA, INDC(NDS)-0833, 2021).", "The gradient at Pd is what is left of large parts that cancel. In our repeats of gradients over 0.3 × 10²¹ V/m² that passed our other checks, our DFT code's and VASP's sizes differed by over a quarter at 3 of 36 sites of Pd and 12 of 55 of Pt.", "Our tests had no ²H."], "caution": "Some of these results are doubtful; see the notes after them.", "values": {"sites": {"Li": {"Vzz_1e21_V_per_m2": -0.08, "asymmetry": 0.0, "Vzz_axis": "along c (towards a neighbouring H)", "isotope": "7Li", "quadrupole_coupling_size_MHz": 0.076, "highest_NQR_line_MHz": 0.038}, "Pd": {"Vzz_1e21_V_per_m2": 12.1, "asymmetry": 0.0, "isotope": "105Pd", "quadrupole_coupling_size_MHz": 193, "highest_NQR_line_MHz": 57.8}, "H": {"Vzz_1e21_V_per_m2": -0.04}}}, "structure": {"cell": {"a": 2.776, "c": 3.928}, "sites": [["Li", "1a", 0, 0, 0], ["Pd", "1d", 0.5, 0.5, 0.5], ["H", "1b", 0, 0, 0.5]], "relaxed_in": "r²SCAN", "starting_structure": "a calculated one from the Materials Project"}, "ground_state": {"method": "r²SCAN", "program": "our DFT code", "energy_above_hull_meV_per_atom": 17, "magnetic_order": "none"}, "notes_on_the_results": {"notes": ["At Pd and H, a coarser mesh of k-points may change the gradient by up to a quarter, or by 0.04 × 10²¹ V/m² where it is small.", "At H the asymmetry comes out as 0.00, and 2H's coupling and highest NQR line as 0.0025 and 0.0019 MHz. Only Vzz is given as a value, and it shows only that the gradient is near zero, since in a metal so small a one may be mostly the k-mesh's noise.", "The remaining notes are on the crystal's structure and ground state.", "The crystal lies 17 meV per atom above another structure of this formula, one from our own calculations in space group P4/mmm too but with its atoms arranged differently."]}, "run_times": {"this_property": ["Our DFT code, r²SCAN single point with electric field gradients (3 atoms, 32,000 k-points): 7 s on 16 vCPUs (AMD EPYC).", "Our DFT code, r²SCAN single point with electric field gradients (3 atoms, 12,348 k-points): 7 s on 4 vCPUs (AMD EPYC).", "Together these used 2.3 vCPU-minutes."]}}